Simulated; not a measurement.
{"formula": "Cs2PuO2Cl4", "space_group": "C2/m", "property": "dielectric response", "method": {"name": "r²SCAN+rVV10 finite displacements for the vibrations and the Born charges, by forces and Berry phases, and HSE06 perturbation theory for the electronic permittivity, at 0 K, in its magnetic order", "program": "dft", "known_error": "In our tests of this method on magnetic insulators in which HSE06 gave a value, most of them with a U, the electronic permittivity was typically 5% from the measured one (12 crystals, whose mean errors reached 10%), and the static one typically 7% (15, many measured at room temperature, whose mean errors reached 21%)."}, "notes": ["Perturbation theory here doesn't take r²SCAN with spin, so the electronic permittivity is HSE06's, on the same structure.", "The indices and the reflectance, at normal incidence, hold well below the gap and above the vibrations, and the polarisability is by Clausius and Mossotti's relation. A single permittivity is a mean over directions, and the single index and the reflectance follow from the mean electronic permittivity. The principal indices are listed lowest first, and the birefringence is their spread.", "Tensors have x along a and y in the plane of a and b, and a Born tensor is that of the atom at its site's listed position, with a row for each direction of the field.", "The listed frequencies are harmonic, at Γ and transverse, with each degenerate set given once. Stability away from Γ wasn't calculated.", "The values leave out spin–orbit coupling.", "The remaining notes are on the crystal's structure and ground state.", "A partly filled 5f shell has several states in r²SCAN, and a calculation can end in one that is up to 0.1 eV per atom above the lowest, with another gap and another ranking of the magnetic orders.", "r²SCAN puts the filled 5f levels of plutonium too high and the empty ones too low, so the real gap may be much wider than r²SCAN's, as it was by 1.5 to 2 eV in our tests of three dioxides.", "r²SCAN+rVV10 can choose the wrong magnetic order, or give one to a crystal that really has none."], "caution": "Some of these results are doubtful; see the notes after them.", "values": {"static_permittivity": 5.25, "electronic_permittivity": 2.8, "ionic_permittivity": 2.45, "refractive_index": 1.67, "principal_refractive_indices": [1.612, 1.693, 1.712], "birefringence": 0.1, "reflectance_below_the_gap": 0.063, "electronic_polarisability_Å3_per_formula_unit": 22.7, "static_permittivity_tensor": [[5.02, 0, -0.22], [0, 5.98, 0], [-0.22, 0, 4.76]], "electronic_permittivity_tensor": [[2.75, 0, -0.13], [0, 2.93, 0], [-0.13, 0, 2.71]], "born_charges_e": [{"site": "Cs", "mean": 1.38, "tensor": [[1.42, 0, -0.03], [0, 1.33, 0], [-0.02, 0, 1.37]]}, {"site": "Pu", "mean": 3.59, "tensor": [[3.53, 0, 0.27], [0, 3.72, 0], [0.18, 0, 3.53]]}, {"site": "O", "mean": -0.96, "tensor": [[-1.11, 0, -0.82], [0, -0.43, 0], [-0.82, 0, -1.34]]}, {"site": "Cl", "mean": -1.11, "tensor": [[-1.04, -0.34, 0.36], [-0.42, -1.38, 0.37], [0.38, 0.34, -0.9]]}], "infrared_active_frequencies_cm-1": [58, 64, 65, 113, 116, 120, 120, 235, 241, 300, 302, 941], "permittivity_that_each_adds": [0.48, 0.28, 0.37, 0.25, 0.18, 0.24, 0.07, 0.25, 0.22, 0.04, 0.05, 0.04], "other_optical_frequencies_cm-1": [40, 50, 55, 76, 91, 100, 132, 138, 200, 220, 255, 829], "highest_polar_longitudinal_frequency_cm-1": 964}, "structure": {"cell": {"a": 11.721, "b": 7.63, "c": 5.769, "beta": 99.93}, "sites": [["Cs", "4i", 0.3371, 0, 0.6833], ["Pu", "2a", 0, 0, 0], ["O", "4i", 0.115, 0, 0.2365], ["Cl", "8j", 0.1018, 0.2526, 0.7914]], "relaxed_in": "r²SCAN+rVV10", "starting_structure": "a measured one from the Crystallography Open Database"}, "ground_state": {"method": "r²SCAN+rVV10", "program": "dft", "energy_above_hull_meV_per_atom": 0, "magnetic_order": "ferromagnetic", "kind_of_order_is_decided_in_this_method": false}, "notes_on_the_results": {"notes": ["Of the 2.45 that the ions add to the mean permittivity, 0.48 comes from the vibration at 58 cm⁻¹ (kinetic energy 56% Cs and 29% Pu), 0.37 from that at 65 cm⁻¹ (53% Cs and 34% Pu) and 0.28 from that at 64 cm⁻¹ (52% Cs and 38% Pu). The polar vibrations' mean frequency, weighted by what each adds and taken over inverse squares, is 83 cm⁻¹.", "The lowest optical vibration's kinetic energy is 71% Cs, 17% Cl and 12% O, and the highest one's 88% O and 12% Pu.", "Where the gap without exact exchange is narrow or closed, as it is here, HSE06's electronic permittivity can be far off.", "The structure's symmetry forbids piezoelectricity.", "For comparison, the crystal was relaxed again and calculated wholly in PBEsol, with a U of 4 eV on Pu, without dispersion forces. Its volume there is 5.0% larger. Its gap on the k-mesh is then 1.99 eV. That gives a mean electronic permittivity of 2.84 and no firm static one, with the lowest vibration at 156i cm⁻¹. That relaxation, and any run in PBEsol with phonons or Berry phases, count in this record's times, but not in its values.", "The remaining notes are on the crystal's structure and ground state.", "The ground state's moments on plutonium are the spins alone, without the orbital moments that spin–orbit coupling brings. The real moments on plutonium, and their order, may be quite different, or they may vanish.", "The magnetic order is undecided, since the lowest states are too close to rank with confidence.", "The gap depends on the order: in r²SCAN+rVV10 and on the same k-points, another state, with opposed spins and no net moment, has a gap that is 0.09 eV wider."]}, "run_times": {"this_property": ["r²SCAN+rVV10 finite-difference Γ-point phonons with their ground state (9 atoms, 105 k-points, spin-polarised): 21 min on 16 vCPUs (AMD EPYC).", "r²SCAN+rVV10 single point with Berry-phase polarisation, 17 runs (9 atoms, 252 k-points, spin-polarised): 38 s to 4.3 min each on 16 vCPUs, summing to 31 min.", "HSE06 single point (9 atoms, 32 k-points, spin-polarised): 2.2 min on 16 vCPUs (AMD EPYC).", "HSE06 DFPT permittivity and Born charges with their ground state (9 atoms, 32 k-points, 64-point k-mesh for the field's response in a reduced basis, 288-point k-mesh for the sum of the electric susceptibility, 2×2×2 k-mesh for the exact exchange in that response, spin-polarised): 78 min on 32 vCPUs (Intel Xeon).", "PBEsol+U single point, 5 runs (9 atoms, spin-polarised): from 7 s (24 k-points, light settings) to 48 s (160 k-points) on 4 vCPUs (AMD EPYC), summing to 1.7 min.", "PBEsol+U single point (9 atoms, 36 k-points, spin-polarised): 21 s on 16 vCPUs (AMD EPYC).", "PBEsol+U search for the lowest filling of the orbitals, 2 runs (9 atoms, 12 k-points, spin-polarised, light settings): 7 to 38 s each on 4 vCPUs (AMD EPYC).", "PBEsol+U relaxation, 2 runs (9 atoms, spin-polarised): 26 s (32 k-points, 2 steps) and 2.0 min (36 k-points, 10 steps) on 4 vCPUs (AMD EPYC).", "PBEsol+U single point with band energies, 2 runs (9 atoms, 160 k-points, spin-polarised): 14 s (bands at 38 k-points) and 16 s (bands at 79 k-points) on 16 vCPUs (AMD EPYC).", "PBEsol+U DFPT Γ-point phonons, permittivity and Born charges with their ground state (9 atoms, 50 k-points, 144-point k-mesh for the field's response in a reduced basis, 288-point k-mesh for the sum of the electric susceptibility, spin-polarised): 3.5 min on 16 vCPUs (AMD EPYC).", "Together these used 57 vCPU-hours."]}}